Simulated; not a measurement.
{"formula": "Zr2Ni6Rh", "space_group": "C2/m", "property": "electric field gradients and quadrupole couplings", "method": {"name": "r²SCAN", "program": "our DFT code", "known_error": "In our tests on 74 crystals, none a known magnet or with a U, 83 quadrupole couplings lay typically 10% from the measured ones, but small ones can be far off, and in four salts with nearly degenerate d orbitals Fe's Mössbauer splittings were mostly 1.6 to 3 times too large."}, "notes": ["The gradients are for atoms at rest. Vzz is the tensor's principal value of largest size. A coupling is the size of eQVzz/h, for the isotope's tabulated quadrupole moment Q (Stone, IAEA, INDC(NDS)-0833, 2021). A site's number counts its element's sites in the structure's order.", "The gradients are those of the magnetic state, whose order, uneven filling of the orbitals or slight distortion can give a site a gradient or an asymmetry that the structure's symmetry forbids. Where it makes a site's atoms differ, the largest is given. An NQR line leaves out the hyperfine field of that order, which would split it."], "caution": "Some of these results are doubtful; see the notes after them.", "values": {"sites": {"Zr": {"Vzz_1e21_V_per_m2": 4.19, "asymmetry": 0.44, "isotope": "91Zr", "quadrupole_coupling_size_MHz": 17.8, "highest_NQR_line_MHz": 5.16}, "Ni1": {"Vzz_1e21_V_per_m2": -2.87, "asymmetry": 0.69, "Vzz_axis": "at 34° to its shortest bond (to Ni)", "isotope": "61Ni", "quadrupole_coupling_size_MHz": 11.3, "highest_NQR_line_MHz": 6.06}, "Ni2": {"Vzz_1e21_V_per_m2": -2.01, "asymmetry": 0.96, "Vzz_axis": "at 22° to its shortest bond (to Ni)", "isotope": "61Ni", "quadrupole_coupling_size_MHz": 7.86, "highest_NQR_line_MHz": 4.49}, "Rh": {"Vzz_1e21_V_per_m2": -8.07, "asymmetry": 0.8}}}, "structure": {"cell": {"a": 4.635, "b": 8.471, "c": 6.297, "beta": 106.37}, "sites": [["Zr", "4i", 0.3872, 0, 0.7241], ["Ni", "4e", 0.25, 0.25, 0], ["Ni", "8j", 0.1298, 0.1699, 0.3465], ["Rh", "2a", 0, 0, 0]], "relaxed_in": "r²SCAN", "starting_structure": "a calculated one, made by putting other elements into a structure from the Materials Project or the Crystallography Open Database and relaxing it with the learned potential PET-OMat"}, "ground_state": {"method": "r²SCAN", "program": "our DFT code", "energy_above_hull_meV_per_atom": 39, "magnetic_order": "ferromagnetic", "kind_of_order_is_decided_in_this_method": false}, "notes_on_the_results": {"notes": ["By Löwdin's projections, Ni1's d orbitals hold 8.83 electrons, and dxy + dx²−y² − (dxz + dyz)/2 − dz² is +0.06, with z along the axis of Vzz; Ni2's d orbitals hold 8.84 electrons, and dxy + dx²−y² − (dxz + dyz)/2 − dz² is 0.00, with z along the axis of Vzz. These counts move charge from anions to cations, so they compare only between sites with like neighbours, and to about 0.03 electron. A positive imbalance makes Vzz more positive, but uneven p orbitals, which aren't counted, often outweigh it.", "The gradient at Ni1 and Ni2 is less sure than the known error says. In our repeats of gradients over 0.3 × 10²¹ V/m² that passed our other checks, our DFT code's and VASP's sizes differed by over a quarter at 17 of 48 sites of Ni and 12 of 44 of Ir, against 4% of all others.", "At Zr and Rh, a coarser mesh of k-points may change the gradient by up to a quarter, or by 0.04 × 10²¹ V/m² where it is small.", "Where the asymmetry is near 1, Vzz's sign and axis say little.", "The remaining notes are on the crystal's structure and ground state.", "The magnetic order is undecided, since the lowest states are too close to rank with confidence. DFT often gives a metal weak moments that the real one lacks, so this one's may not be real."]}, "run_times": {"this_property": ["Our DFT code, r²SCAN single point with electric field gradients, 2 runs (9 atoms, spin-polarised): 2.5 min (1,728 k-points) and 4.5 min (3,300 k-points) on 16 vCPUs (AMD EPYC).", "Our DFT code, r²SCAN single point (9 atoms, 756 k-points, spin-polarised): 1.7 min on 16 vCPUs (AMD EPYC).", "Together these used 2.4 vCPU-hours."]}}